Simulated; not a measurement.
{"material": "amorphous Hf₀.₉Y₀.₁O₁.₁₉N₀.₅₁ on 4H-SiC", "family": "amorphous insulators on GaN and silicon carbide", "design": {"channel": "4H-SiC", "host": "Hf", "guest": "Y", "share": 0.1, "nitrogen": 0.3}, "what": "one cell of amorphous Hf₀.₉Y₀.₁O₁.₁₉N₀.₅₁", "formula": "Hf35Y4N20O46", "method": "Quenched from the melt with the learned potential PET-MAD, which also gave the vibrations, and relaxed with its cell in r²SCAN (our DFT code). The gap with vibrations is from one snapshot, so its difference from the gap at rest is noisy. A gap is at Γ. It passes over one filled level for every 20 anions, and up to as many empty ones that are spread over fewer than ten atoms. The optical permittivity is from r²SCAN in VASP.", "check_against_measurements": {"summary": "Barriers for holes were compared with 18 photoemission values from three groups, mostly of simple oxides on GaN. A change of insulator within one group's values was 0.63 eV off, against 1.03 eV for predicting no change, but among the metal oxides alone it was hardly better than predicting no change. Barriers for electrons failed the same check (1.6 eV off, no better than no change), and oxynitrides, the interface's own dipole and the other properties are unchecked.", "properties": {"barrier for holes": {"bar": "missed, with an error in a change of 0.63 eV, where 0.5 was allowed and predicting no change gives 1.03", "least_change_taken_as_resolved": "0.65 eV"}}, "failed": {"barrier for electrons": "an error in a change of 1.63 eV, against a bar of 0.50 and 1.60 for predicting no change"}}, "known_limit": "Against 12 measured cases on GaN and SiC, ten of this method's conduction edges were within about 0.8 eV, as often high as low. MgO's was about 3 eV too low, and that of an oxide of Al and Ti 1.5 eV too high. So a change in the barrier for electrons between insulators was no better than predicting none.", "caveats": ["By our own rule, a cell is partly crystallised if its cations' strongest Bragg peak is over half a perfect crystal's. Glassy ones have 0.15 to 0.4 of it, and some lie between.", "The hybrid's gaps of these glasses can miss those of real films by about 2 eV either way. Silica's is 9.9 eV against a measured 8.9 (Afanas'ev and Stesmans, 2000), and MgO's barriers on GaN are 2.3 eV for holes and 0.1 for electrons, against a measured 1.2 and 2.8 (Supardan and colleagues, 2019)."], "quench_ps": 13.8, "partly_crystallised": false, "density_g_cm3": 8.965, "optical_permittivity_zz": 4.931, "gap_ev": {"r2scan": 3.435, "hse06": 4.268, "dielectric_dependent_pbe0": 4.628, "dielectric_dependent_pbe0_with_vibrations": 4.453}, "cations": {"Hf": {"anions_around": 5.943, "median_bond_angstrom": 2.124}, "Y": {"anions_around": 6.5, "median_bond_angstrom": 2.303}}, "largest_force_left_ev_angstrom": 0.047, "structure_from_learned_potential": {"lattice_angstrom": [[11.222, 0.0, 0.0], [0.0, 11.222, 0.0], [0.0, 0.0, 11.222]], "sites_fractional": [["O", 0.0667, 0.9447, 0.8345], ["Hf", 0.2243, 0.9, 0.7355], ["Hf", 0.1833, 0.0201, 0.2731], ["Y", 0.7056, 0.3093, 0.3511], ["Hf", 0.3744, 0.1303, 0.9347], ["N", 0.6759, 0.1884, 0.519], ["N", 0.2483, 0.6259, 0.341], ["Hf", 0.5762, 0.785, 0.3076], ["O", 0.7327, 0.7717, 0.7274], ["O", 0.2468, 0.3059, 0.5263], ["Hf", 0.9619, 0.4528, 0.2356], ["N", 0.7254, 0.7268, 0.2118], ["O", 0.5438, 0.2025, 0.2983], ["Hf", 0.5269, 0.9314, 0.7548], ["O", 0.0787, 0.4165, 0.3768], ["O", 0.8989, 0.092, 0.7813], ["O", 0.2288, 0.7123, 0.8038], ["O", 0.8879, 0.5147, 0.8147], ["O", 0.3819, 0.5501, 0.8662], ["Hf", 0.382, 0.5384, 0.2091], ["N", 0.8629, 0.518, 0.0787], ["O", 0.5666, 0.6089, 0.6777], ["Hf", 0.3994, 0.6718, 0.7341], ["O", 0.6397, 0.9655, 0.3235], ["O", 0.7212, 0.0718, 0.1254], ["N", 0.0197, 0.0135, 0.1777], ["O", 0.4588, 0.3335, 0.6863], ["Hf", 0.9555, 0.6674, 0.9821], ["O", 0.3371, 0.6906, 0.1011], ["N", 0.9154, 0.7069, 0.5362], ["O", 0.4789, 0.7942, 0.8742], ["Hf", 0.9364, 0.4062, 0.6664], ["Hf", 0.5313, 0.5787, 0.5017], ["Hf", 0.762, 0.8187, 0.5653], ["N", 0.1154, 0.7407, 0.0365], ["O", 0.9394, 0.2602, 0.5667], ["O", 0.0568, 0.0593, 0.4325], ["O", 0.8814, 0.9517, 0.6009], ["Hf", 0.3016, 0.7758, 0.4773], ["O", 0.9709, 0.7274, 0.8099], ["Hf", 0.2316, 0.608, 0.964], ["O", 0.2798, 0.959, 0.9137], ["O", 0.3552, 0.4101, 0.3434], ["N", 0.3853, 0.8451, 0.6604], ["N", 0.2454, 0.2469, 0.8409], ["O", 0.7591, 0.4551, 0.6449], ["Hf", 0.0178, 0.891, 0.4733], ["Hf", 0.555, 0.0474, 0.4653], ["O", 0.189, 0.2013, 0.3142], ["Y", 0.6727, 0.1533, 0.9409], ["Hf", 0.3243, 0.2186, 0.6702], ["Hf", 0.0693, 0.1376, 0.8034], ["N", 0.6323, 0.9581, 0.5987], ["O", 0.4366, 0.0855, 0.7592], ["Hf", 0.5388, 0.048, 0.1861], ["Hf", 0.697, 0.5903, 0.0731], ["O", 0.1925, 0.0733, 0.679], ["Hf", 0.4835, 0.4362, 0.9692], ["O", 0.5062, 0.259, 0.9554], ["O", 0.0772, 0.5207, 0.9419], ["Hf", 0.2294, 0.4859, 0.4607], ["Hf", 0.9439, 0.1794, 0.1275], ["O", 0.5869, 0.4176, 0.471], ["N", 0.9968, 0.6421, 0.2533], ["N", 0.3511, 0.6034, 0.5617], ["Hf", 0.9236, 0.3967, 0.9559], ["Hf", 0.043, 0.6768, 0.6584], ["O", 0.08, 0.5049, 0.612], ["N", 0.0349, 0.3377, 0.0993], ["Hf", 0.1961, 0.312, 0.0136], ["O", 0.2906, 0.1842, 0.0823], ["O", 0.3734, 0.062, 0.2831], ["Hf", 0.1565, 0.7305, 0.2262], ["Hf", 0.7645, 0.0925, 0.6579], ["Y", 0.8255, 0.9145, 0.1876], ["Hf", 0.3577, 0.2288, 0.3659], ["Hf", 0.7236, 0.5929, 0.7863], ["Hf", 0.8465, 0.6681, 0.3495], ["N", 0.1424, 0.8134, 0.5933], ["N", 0.6403, 0.499, 0.9084], ["N", 0.2971, 0.4533, 0.0649], ["O", 0.8307, 0.2503, 0.0038], ["Hf", 0.0334, 0.2385, 0.4147], ["O", 0.0672, 0.129, 0.9804], ["N", 0.1669, 0.8585, 0.3604], ["Hf", 0.6239, 0.3291, 0.6335], ["N", 0.9009, 0.2579, 0.2912], ["N", 0.5424, 0.499, 0.1316], ["O", 0.9979, 0.3112, 0.803], ["O", 0.868, 0.8596, 0.3714], ["Hf", 0.3955, 0.8607, 0.0245], ["O", 0.4886, 0.6327, 0.3352], ["O", 0.9165, 0.8639, 0.0162], ["O", 0.2418, 0.9142, 0.1344], ["O", 0.8114, 0.4888, 0.3358], ["Y", 0.8656, 0.8945, 0.8303], ["O", 0.7053, 0.2328, 0.7588], ["O", 0.6676, 0.7047, 0.4591], ["Hf", 0.0955, 0.933, 0.0196], ["O", 0.4084, 0.1397, 0.514], ["O", 0.6903, 0.0, 0.8182], ["O", 0.4491, 0.8626, 0.4263], ["O", 0.4932, 0.8653, 0.1745], ["O", 0.7696, 0.6978, 0.9417], ["N", 0.5002, 0.0196, 0.0085]]}, "structure_after_r2scan": {"lattice_angstrom": [[11.041, -0.096, 0.295], [-0.096, 11.27, -0.099], [0.295, -0.099, 11.351]], "sites_fractional": [["O", 0.0665, 0.9465, 0.8384], ["Hf", 0.2258, 0.8981, 0.7364], ["Hf", 0.18, 0.0225, 0.2725], ["Y", 0.7045, 0.3104, 0.3521], ["Hf", 0.373, 0.1283, 0.9359], ["N", 0.6815, 0.1916, 0.5195], ["N", 0.2472, 0.6261, 0.3458], ["Hf", 0.5758, 0.7842, 0.3067], ["O", 0.7166, 0.7777, 0.7299], ["O", 0.263, 0.3099, 0.5324], ["Hf", 0.9654, 0.4524, 0.2365], ["N", 0.7335, 0.7278, 0.2127], ["O", 0.5483, 0.2003, 0.3005], ["Hf", 0.5304, 0.9269, 0.752], ["O", 0.0751, 0.4094, 0.3767], ["O", 0.895, 0.0943, 0.7894], ["O", 0.2251, 0.7077, 0.8007], ["O", 0.8937, 0.5174, 0.8083], ["O", 0.3862, 0.5533, 0.866], ["Hf", 0.3773, 0.5355, 0.2081], ["N", 0.8635, 0.5305, 0.0773], ["O", 0.5686, 0.5998, 0.6717], ["Hf", 0.3971, 0.6686, 0.7301], ["O", 0.6464, 0.9667, 0.3184], ["O", 0.7377, 0.0751, 0.1201], ["N", 0.0184, 0.0183, 0.1783], ["O", 0.4629, 0.3296, 0.7005], ["Hf", 0.9564, 0.6737, 0.9758], ["O", 0.3312, 0.6902, 0.1085], ["N", 0.9155, 0.7063, 0.5396], ["O", 0.4757, 0.7941, 0.8749], ["Hf", 0.9405, 0.3989, 0.6698], ["Hf", 0.5319, 0.5761, 0.498], ["Hf", 0.7602, 0.8193, 0.5677], ["N", 0.1155, 0.7443, 0.0368], ["O", 0.9367, 0.2479, 0.5723], ["O", 0.0463, 0.0547, 0.4272], ["O", 0.8861, 0.9488, 0.6113], ["Hf", 0.3007, 0.7723, 0.4745], ["O", 0.967, 0.7338, 0.8048], ["Hf", 0.2323, 0.6082, 0.9651], ["O", 0.28, 0.9561, 0.9166], ["O", 0.3523, 0.4054, 0.3355], ["N", 0.3904, 0.84, 0.6605], ["N", 0.2453, 0.2408, 0.8441], ["O", 0.7687, 0.4561, 0.6403], ["Hf", 0.0206, 0.8872, 0.4781], ["Hf", 0.5651, 0.0501, 0.466], ["O", 0.1907, 0.1998, 0.3261], ["Y", 0.6733, 0.158, 0.9353], ["Hf", 0.3299, 0.2148, 0.6719], ["Hf", 0.0688, 0.1363, 0.807], ["N", 0.639, 0.9633, 0.5946], ["O", 0.4385, 0.081, 0.7611], ["Hf", 0.5418, 0.045, 0.1874], ["Hf", 0.6965, 0.5977, 0.0702], ["O", 0.1956, 0.0694, 0.6795], ["Hf", 0.4833, 0.4377, 0.9628], ["O", 0.5035, 0.2602, 0.9547], ["O", 0.0769, 0.5258, 0.9381], ["Hf", 0.2272, 0.4817, 0.4615], ["Hf", 0.9255, 0.1768, 0.1214], ["O", 0.5802, 0.4122, 0.4764], ["N", 0.0037, 0.6358, 0.2588], ["N", 0.3502, 0.6012, 0.5593], ["Hf", 0.9176, 0.4034, 0.9554], ["Hf", 0.0419, 0.6732, 0.6567], ["O", 0.0818, 0.5013, 0.6058], ["N", 0.0219, 0.3401, 0.0927], ["Hf", 0.1899, 0.3106, 0.0132], ["O", 0.2747, 0.1814, 0.0811], ["O", 0.3731, 0.0648, 0.2773], ["Hf", 0.1636, 0.7313, 0.2271], ["Hf", 0.774, 0.0974, 0.6554], ["Y", 0.8294, 0.9159, 0.1975], ["Hf", 0.3615, 0.2284, 0.3723], ["Hf", 0.7267, 0.5954, 0.781], ["Hf", 0.8472, 0.6678, 0.3507], ["N", 0.1443, 0.8129, 0.5945], ["N", 0.6471, 0.4976, 0.9028], ["N", 0.2913, 0.455, 0.0638], ["O", 0.8162, 0.2642, 0.0072], ["Hf", 0.0222, 0.2325, 0.4098], ["O", 0.054, 0.129, 0.9816], ["N", 0.1718, 0.8593, 0.3603], ["Hf", 0.6291, 0.333, 0.6354], ["N", 0.8968, 0.2554, 0.2892], ["N", 0.5387, 0.5023, 0.1228], ["O", 0.001, 0.3115, 0.8053], ["O", 0.8688, 0.857, 0.3799], ["Hf", 0.397, 0.8624, 0.0276], ["O", 0.4904, 0.6296, 0.3337], ["O", 0.9151, 0.8646, 0.0176], ["O", 0.241, 0.9142, 0.1349], ["O", 0.8077, 0.4896, 0.3334], ["Y", 0.8584, 0.8968, 0.8349], ["O", 0.7106, 0.2384, 0.7555], ["O", 0.6649, 0.7094, 0.4581], ["Hf", 0.0954, 0.934, 0.021], ["O", 0.4111, 0.1342, 0.5142], ["O", 0.6881, 0.0046, 0.8136], ["O", 0.4495, 0.8661, 0.4244], ["O", 0.5017, 0.8612, 0.1705], ["O", 0.7671, 0.7029, 0.9372], ["N", 0.4988, 0.0237, 0.0145]]}, "run_times": ["r²SCAN and HSE06 on the channel's crystal in our DFT code (8 atoms): 8 s on 16 vCPUs (Intel Xeon).", "melt, quench and vibrations of the glass with PET-MAD, 6 runs (105 atoms): 1,625 to 1,738 s each on 4 vCPUs (AMD EPYC).", "r²SCAN relaxation of the glass in our DFT code, 6 runs (105 atoms): 248 to 1,075 s each on 16 vCPUs (AMD EPYC, Intel Xeon).", "levels of the glass in our DFT code, once with HSE06 and twice with dielectric-dependent PBE0, 6 runs (105 atoms): 567 to 941 s each on 16 vCPUs (AMD EPYC).", "melt and quench of the insulator on the channel with PET-MAD, 10 runs (278 atoms): 1,010 to 2,193 s each on 16 vCPUs (AMD EPYC, Intel Xeon).", "r²SCAN relaxation of the stack in our DFT code, 10 runs (374 atoms): 303 to 658 s each on 16 vCPUs (AMD EPYC, Intel Xeon)."]}